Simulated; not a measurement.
{"formula": "Cd4ZnTe5", "space_group": "R3m", "property": "point defect", "of": {"defect": "Zn vacancy"}, "method": {"name": "HSE06 supercell at one k-point, with the atoms held where r²SCAN+rVV10 left them after a search in PBEsol, and corrected for its size", "program": "VASP 6.6.1, with our DFT code for the band gap and the permittivities, and pydefect 0.10.1 for the correction", "known_error": "This sort of defect wasn't checked systematically, but donors' levels deeper than 0.1 eV were 0.3 eV from measured ones on average, and anion vacancies' 0.5 eV; it binds localised holes less deeply than our study in r²SCAN, by up to 2 eV in the widest gaps."}, "notes": ["Charges from +2 to −2 were calculated, in a supercell of 70 atoms whose images lie 12.0 Å apart. There, at one mean-value k-point, away from Γ, VASP relaxed 24 defect structures with PBEsol, and then, with r²SCAN+rVV10, the best at each charge that the defect held. A relaxation stops, often at its first step in the second functional, once it is predicted to gain under 4 meV more in the first or 8 meV in the second, and that gain is counted. One that runs out of steps may have up to 50 meV left. The size correction (after Kumagai and Oba) uses a static permittivity of 10.5 to 10.7 by axis.", "The remaining notes are on the crystal's structure and ground state.", "Without spin–orbit coupling, a narrow gap in r²SCAN+rVV10 of a compound of Sb, Te, Hg or Tl can be too wide as well as too narrow.", "With spin–orbit coupling a gap in r²SCAN+rVV10 is usually too narrow, so it needn't be nearer the real one than the gap without."], "caution": "Some of these results are doubtful; see the notes after them.", "values": {"host_band_gap_eV": 1.57, "stable_charges": [2, 0, -2], "further_charges_may_be_stable": true, "transition_levels": [{"charges": "+2/0", "above_valence_band_eV": 0.16, "below_conduction_band_eV": 1.41}, {"charges": "0/-2", "above_valence_band_eV": 0.56, "below_conduction_band_eV": 1.01}]}, "structure": {"cell": {"a": 4.543, "c": 55.94}, "sites": [["Cd", "3a", 0, 0, 0], ["Cd", "3a", 0, 0, 0.1969], ["Cd", "3a", 0, 0, 0.4015], ["Cd", "3a", 0, 0, 0.5985], ["Zn", "3a", 0, 0, 0.7997], ["Te", "3a", 0, 0, 0.1465], ["Te", "3a", 0, 0, 0.3512], ["Te", "3a", 0, 0, 0.5482], ["Te", "3a", 0, 0, 0.7526], ["Te", "3a", 0, 0, 0.9497]], "relaxed_in": "r²SCAN+rVV10", "starting_structure": "a calculated one from the Alexandria database"}, "ground_state": {"method": "r²SCAN+rVV10", "program": "our DFT code", "energy_above_hull_meV_per_atom": 14, "magnetic_order": "none"}, "notes_on_the_results": {"notes": ["VASP then ran HSE06 on six of the defect's structures and on the perfect cell, with the atoms held. Those are the states that were stable in r²SCAN or might become so, and the hybrid hasn't tested any other charge. The valence-band top is the perfect cell's highest level, moved by r²SCAN's step from its k-point to the true top, and the gap of 1.6 eV is HSE06's by our DFT code. These values leave out spin–orbit coupling, which narrows the ground state's gap by 0.26 eV.", "As the Fermi level rises through the gap, the defect's charge goes from +2 to 0, then −2. (+2/0) lies 0.16 eV above the valence-band top and 1.41 eV below the conduction-band bottom. It takes more than one electron at once (negative U), and there the charge +1 lies 0.77 eV higher. (0/−2) lies 0.56 eV above the valence-band top and 1.01 eV below the conduction-band bottom. It takes more than one electron at once, but there the charge −1 lies 0.08 eV higher, so near that a negative U isn't shown.", "Counting from the valence-band top, the study from r²SCAN+rVV10's energies, in the same gap, has (+2/0) at 0.02 eV; (0/−1) unsettled at 0.15 eV; (−1/−2) at 0.66 eV. That study's energy at a charge of −1 isn't plain r²SCAN's, whose self-interaction tends to spread a carrier. The trapped hole's energy is taken from its orbital, as calculated in the same structure without that carrier.", "At a charge of −2, its 4 nearest Te (at first 2.64 to 2.73 Å away) move by up to 0.3 Å inwards. At a charge of 0, its 4 nearest Te (at first 2.64 to 2.73 Å away) move by 0.1 to 0.5 Å inwards, and two Te have formed a bond of 2.83 Å. At a charge of +2, one Te atom nearby moves 3.4 Å, into the empty site, and then has 3 Te at 2.86 to 2.99 Å.", "With self-interaction taken out, the study in r²SCAN traps a hole 0.66 eV from the valence-band top, at a charge of −1. Methods can differ by half an eV or more on such a carrier, even on one structure.", "At a charge of 0 or above, the vacancy's holes can bond the anions around it in many ways. So further starting structures brought those anions together, or moved one towards the empty site. The most promising new structures, if any, were also relaxed in r²SCAN+rVV10, and count where it finds them clearly lower. A still lower one isn't ruled out. That near the valence-band top, and at so high a charge, (+2/0) may not lie in the gap at all, given the error of the correction for the cell's size.", "At a charge of +2 it has in effect become Te on Zn's site beside a vacancy of Te. No barrier to that change was calculated, so a plain vacancy may persist, with other levels. Only the nearest neighbours are listed, so longer bonds may be left out."]}, "run_times": {"this_property": ["Our DFT code, r²SCAN single point, 2 runs (10 atoms): 5 s (25 k-points) and 25 s (128 k-points) on 4 vCPUs.", "Our DFT code, r²SCAN single point with band energies (10 atoms, 25 k-points, bands at 35 k-points): 5 s on 16 vCPUs (AMD EPYC).", "Our DFT code, r²SCAN single point with band energies, 2 runs (10 atoms): 9 s (64 k-points, bands at 4 k-points) and 12 s (25 k-points, bands at 7 k-points) on 4 vCPUs (Intel Xeon 6975P-C).", "Our DFT code, HSE06 single point with band energies (10 atoms, 49 k-points, bands at 1 k-point): 85 s on 16 vCPUs (AMD EPYC).", "Our DFT code, r²SCAN DFPT Γ-point phonons, permittivity and Born charges with their ground state (10 atoms, 100 k-points, 200-point k-mesh for the density and further k-points of its own for the field's response): 9 s on one H100 GPU.", "pydefect, finite-size charge corrections, 33 runs: 2 to 7 s each on 4 vCPUs, summing to 88 s.", "Its runs, timed or not, include those on the perfect crystal, and the semilocal search for the defect's structures."]}}